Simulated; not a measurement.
{"formula": "Y3Au3Sb4", "space_group": "I-43d", "property": "electric field gradients and quadrupole couplings", "method": {"name": "r²SCAN", "program": "dft", "known_error": "These runs use's own PAW data, which differ from the ground state's."}, "notes": ["The gradients are for atoms at rest. Vzz is the tensor's principal value of largest size. A coupling is the size of eQVzz/h, for the isotope's tabulated quadrupole moment Q (Stone, IAEA, INDC(NDS)-0833, 2021).", "Spin–orbit coupling is left out, which can move the gradients at and beside Au and Sb. In our tests it moved some heavy elements' by next to nothing, and Bi's in Bi₂Se₃ by over half."], "caution": "The crystal's structure or ground state is in some doubt; see the notes after the results.", "structure": {"cell": {"a": 9.908}, "sites": [["Y", "12a", 0.375, 0, 0.25], ["Au", "12b", 0.875, 0, 0.25], ["Sb", "16c", 0.0867, 0.0867, 0.0867]], "relaxed_in": "r²SCAN", "starting_structure": "a measured one from the Crystallography Open Database"}, "values": {"sites": {"Y": {"Vzz_1e21_V_per_m2": 2.63, "asymmetry": 0.0}, "Au": {"Vzz_1e21_V_per_m2": 1.32, "asymmetry": 0.0, "Vzz_axis": "along ⟨100⟩", "isotope": "197Au", "quadrupole_coupling_size_MHz": 17.4, "highest_NQR_line_MHz": 8.71}, "Sb": {"Vzz_1e21_V_per_m2": -22.9, "asymmetry": 0.0, "isotope": "121Sb", "quadrupole_coupling_size_MHz": 300, "highest_NQR_line_MHz": 90.0}}}, "ground_state": {"method": "r²SCAN", "program": "dft", "energy_above_hull_meV_per_atom": 0, "magnetic_order": "none"}, "notes_on_the_results": {"notes": ["Among the atoms of Au, Vzz lies along 3 different directions.", "By Löwdin's projections in the DFT code, Au's d orbitals hold 9.59 electrons, and dxy + dx²−y² − (dxz + dyz)/2 − dz² is +0.03, with z along the axis of Vzz. These counts move charge from anions to cations, so they compare only between sites with like neighbours, and to about 0.03 electron. A positive imbalance makes Vzz more positive, but uneven p orbitals, which aren't counted, often outweigh it.", "The gradient at Au is less sure than the known error says. Those of linear gold(I) were 11 to 38% too small, and those of square-planar gold(III) up to 1.9 mm/s off, most of all where the measured one is near zero.", "The remaining notes are on the crystal's structure and ground state.", "Without spin–orbit coupling, a narrow gap in r²SCAN of a compound of Sb, Te, Hg or Tl can be too wide as well as too narrow."]}, "run_times": {"this_property": ["r²SCAN single point with electric field gradients (20 atoms, 5×5×5 k-mesh): 57 s on 4 vCPUs (Intel Xeon).", "r²SCAN single point (20 atoms, 5×5×5 k-mesh): 42 s on 4 vCPUs (AMD EPYC).", "Together these used 6.6 vCPU-minutes."]}}